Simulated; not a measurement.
{"formula": "Ta3W2Mo3", "space_group": "Pmmm", "property": "optical response and colour of a metal", "method": {"name": "r²SCAN", "program": "dft", "known_error": "In our tests on 21 metals, its reflectance near 633 nm missed the measured one by 4 percentage points in the median, but by 19 to 28 in copper, TiN and AuAl₂, and in an earlier test by 38 in VN."}, "notes": ["The spectrum is that of independent particles, without local fields or spin–orbit coupling. The free electrons' damping isn't calculated, but taken as 0.1 eV. The transitions between bands are smeared by 0.1 eV, and their lifetimes, which would smooth peaks and dips, are left out.", "A reflectance is a flat surface's at normal incidence, and the colour is that of its mirror reflection in daylight. They and ε are means over polarisations. The film is free-standing and has that mean ε, and the sunlight is AM1.5G. The sphere is far smaller than the wavelength, and a value for a range is a mean over photon energy.", "The lowest plasmon is taken as the first energy at which ε₁ rises through zero with an ε₂ under 2, or under 5 if that zero is sharp. The strongest peak of energy loss can lie far higher. Over 8 eV ε₁ often grazes zero, so the plasmon can be many eV wide, and another zero could have counted. Its energy hasn't been tested against measurement."], "caution": "The crystal's structure or ground state is in some doubt; see the notes after the results.", "values": {"unscreened_plasma_energy_of_free_electrons_eV": 7.33, "least_unscreened_plasma_energy_over_polarisations_eV": 7.14, "polarisation_of_plasmon_and_onset": "none, as they are those of the mean ε", "lowest_plasmon_eV": 10.61, "interband_onset_eV": null, "reflectance_percent": {"450 nm": 54, "550 nm": 52, "633 nm": 58, "650 nm": 59}, "permittivity_at_633_nm": {"ε1": -3.6, "ε2": 20}, "interband_ε2": {"0.5 eV": 57, "0.75 eV": 33, "1 eV": 27, "1.25 eV": 30, "1.5 eV": 32, "2 eV": 20, "3 eV": 21, "5 eV": 21}, "plasmonic_quality_−ε1/ε2_at_633_nm": 0.17, "colour_CIELAB": {"L*": 78, "a*": 3, "b*": -1, "C*": 3}, "sunlight_absorbed_by_an_opaque_piece_percent": 35, "daylight_through_a_10_nm_film_percent": 21, "width_of_hyperbolic_range_eV": 0.0, "absorption_of_a_small_sphere_in_water_um2_per_um3": {"400 to 700 nm": 12, "700 to 1350 nm": 4.1}, "mean_interband_ε2_from_800_to_2500_nm": 33}, "structure": {"cell": {"a": 4.521, "b": 4.541, "c": 6.409}, "sites": [["Ta", "1a", 0, 0, 0], ["Ta", "1c", 0, 0, 0.5], ["Ta", "1f", 0.5, 0.5, 0], ["W", "2r", 0, 0.5, 0.2534], ["Mo", "1h", 0.5, 0.5, 0.5], ["Mo", "2s", 0.5, 0, 0.2526]], "relaxed_in": "r²SCAN", "starting_structure": "a calculated one from the Alexandria database"}, "ground_state": {"method": "r²SCAN", "program": "dft", "energy_above_hull_meV_per_atom": 44, "magnetic_order": "none"}, "notes_on_the_results": {"notes": ["The free electrons' plasma energy is 7.33 eV (7.1 along a, 7.4 along b and 7.4 along c). The mean ε₁ first rises through zero at 2.13 eV, but with an ε₂ of 20 that is too damped to count as a plasmon. The lowest zero that is sharp, or has little loss, is the plasmon at 10.61 eV.", "Up to 8 eV, the mean ε₂ of the transitions between bands has a local peak of 21 at 4.9 eV. It is already over 1 at 0.3 eV, the lowest energy that is looked at, so no onset is given. A clear window, in which it stays under 1 just above the plasmon, is looked for only where the plasmon lies under 5 eV.", "The absorption of a small sphere of it in water has no strong, clear peak between 0.5 and 5 eV, but rises to 26 μm² per μm³ by 5 eV. The sphere's plasmon needs ε₁ near −3.5 and a small ε₂.", "From 4.71 eV to 4.89 eV, ε₁ is negative for one polarisation and positive for another, and that is the widest of several such stretches. But to count as hyperbolic it has to be larger in size than ε₂ in both, and no such range is 0.05 eV wide. Within that stretch it comes nearest at 4.76 eV, where ε is −0.88 + 22i along a, −0.03 + 21i along b and 0.74 + 18i along c.", "The remaining notes are on the crystal's structure and ground state.", "The crystal lies 44 meV per atom above another structure of this formula, one built by analogy with a form of V₃W₂Mo₃, in space group Immm."]}, "run_times": {"this_property": ["r²SCAN single point with independent-particle optics (8 atoms, 480 k-points, 240-point k-mesh for the optics, 136 bands, k·p interpolation between the k-points): 98 s on 4 vCPUs (AMD EPYC)."]}}